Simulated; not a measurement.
{"formula": "TaN", "space_group": "Fm-3m", "property": "dilute substitutional solute", "of": {"solute": "V", "on_the_site_of": "Ta"}, "method": {"name": "r²SCAN supercell, relaxed in a fixed cell and corrected for its strain", "program": "dft", "known_error": "In pure non-magnetic metals, plain r²SCAN missed 22 measured heats of solution by 0.13 eV on average and up to 0.5, 32 changes of volume by 0.6 Å³ and up to 3.8, with transition metals' the worst, and 18 bindings with a vacancy by 0.07 eV and up to 0.2, and all three heats at saturation were 0.3 to 0.7 eV too high; no compound was checked."}, "notes": ["One atom of V took the place of one of Ta in a supercell of 54 atoms that repeats every 9.3 Å, and the atoms were relaxed in the fixed cell.", "No site between the atoms was calculated. Each relaxation kept its starting symmetry, so a lower form with less would have been missed. Zero-point motion and the entropy of vibrations are left out.", "The values leave out spin–orbit coupling."], "caution": "Some of these results are doubtful; see the notes after them.", "values": {"replaces": "Ta", "heat_of_solution_from_its_element_eV": -1.66, "chemical_potential_of_the_replaced_atom_for_that_heat_from_its_element_eV": -0.6, "heat_of_solution_at_saturation_eV": -0.85, "change_of_volume_Å3_per_solute_atom": -3.7, "solute_moment_μB": 1.7}, "structure": {"cell": {"a": 4.396}, "sites": [["Ta", "4a", 0, 0, 0], ["N", "4b", 0.5, 0.5, 0.5]], "relaxed_in": "r²SCAN", "starting_structure": "a calculated one from the Materials Project"}, "ground_state": {"method": "r²SCAN", "program": "dft", "energy_above_hull_meV_per_atom": 397, "magnetic_order": "none"}, "notes_on_the_results": {"notes": ["Its heat of solution on Ta is −1.66 eV, counted from bcc V (space group Im-3m), so dissolving it gives off heat. That is for the growth of the host that favours the solute most, with a chemical potential, counted from the element at 0 K, of −0.60 eV for Ta, in equilibrium with solid Ta₅N₆ from the Materials Project. At saturation the heat on Ta is −0.85 eV, with chemical potentials, counted from the elements at 0 K, of −0.81 eV for V and −0.60 eV for Ta, in equilibrium with solid VN from the Materials Project. With little or no cost even then, it may dissolve far beyond the dilute limit, or form a compound that isn't listed. The other elements' sites weren't calculated, and may be cheaper. The host lies 289 meV per atom above its competing phases, which set the chemical potentials. Its own atoms' are on average that much higher, and one element's may be several times that, which would shift the heats.", "Relaxing moves the nearest atoms: 6 N by 0.07 Å inwards on average. By the cell's stress and the host's bulk modulus, each atom of V would shrink the crystal by 3.7 Å³, or 35% of a mean atom's volume. For the fixed cell's strain, 0.02 eV has been taken off its energy there. The V has a moment of 1.73 μB. A real solute's may fluctuate or be screened, which this calculation can't show, and its size and heat depend on it. The cell has a net moment of 1.90 μB, along the solute's.", "The remaining notes are on the crystal's structure and ground state.", "The crystal lies 397 meV per atom above another structure of this formula, a measured one (COD 2106407) in space group P-62m."]}, "run_times": {"this_property": ["Choice of a supercell: 3 s on 16 vCPUs (Intel Xeon).", "r²SCAN single point, 3 runs (2 atoms, 21×21×21 k-mesh): 3 to 5 s each on 4 vCPUs, summing to 12 s.", "r²SCAN single point, 3 runs (54 atoms): from 15 s (3×3×3 k-mesh, spin-polarised) to 45 s (7×7×7 k-mesh, spin-polarised) on 16 vCPUs (AMD EPYC), summing to 80 s.", "r²SCAN relaxation in a fixed cell, 3 runs (54 atoms, 3×3×3 k-mesh): from 11 s (6 steps) to 29 s (spin-polarised, 9 steps) on 16 vCPUs (AMD EPYC), summing to 58 s.", "Together these used 38 vCPU-minutes.", "Its runs, timed or not, include those on the perfect crystal, but not any shared ones behind its elements' energies and its competing phases."]}}